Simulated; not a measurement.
{"formula": "SrO", "space_group": "Fm-3m", "property": "the bulk modulus, at the volume where the RPA's energy is least", "method": {"name": "the RPA on the bulk modulus, starting from the crystal as relaxed in r²SCAN", "program": "VASP 6.6.1; our DFT code", "by_quantity": ["bulk modulus: RPA"], "in_general": "Exact exchange plus correlation in the random-phase approximation (RPA), on r²SCAN's orbitals, at five volumes, without vibrations. The ground state's own method gives the curve's shape. Against measurements listed by Goldzak et al. (2022) and Levämäki et al. (2014), it missed on average by 2% for seven simple insulators, 4% for ten nonmagnetic transition metals and 7% for five soft metals. r²SCAN missed by 3, 8 and 6%. VASP gives the exchange and correlation energies, or our DFT code for a soft metal, and in a check the other repeats them. Our own scripts choose the cells, combine and extrapolate the runs, and fit the curve.", "caveats": ["The error is judged from the energies' scatter and their changes with the settings, and from the error of the volume, on which a modulus depends steeply. It leaves out the RPA's own error."]}, "notes": ["VASP calculated the energy by the RPA, with exact exchange, on r²SCAN's orbitals, at 14.06, 15.54, 17.17, 18.98 and 20.97 Å³ per atom.", "The error is judged from the energies' scatter and their changes with the settings, and from the error of the volume, on which a modulus depends steeply. It leaves out the RPA's own error. The calculations went as far as 125 k-points."], "structure": {"cell": {"a": 5.16}, "sites": [["Sr", "4a", 0, 0, 0], ["O", "4b", 0.5, 0.5, 0.5]], "relaxed_in": "r²SCAN", "starting_structure": "a measured one from the Crystallography Open Database"}, "values": {"bulk_modulus_by_the_RPA_in_GPa": 95}, "notes_on_the_results": {"notes": ["Bulk modulus by the RPA: 95 ± 5 GPa, at zero pressure and without vibrations. That is at 17.02 Å³ per atom, where its energy is least.", "From the same cells r²SCAN gives 94 GPa, at its own 17.17 Å³ per atom. The two methods' own moduli differ by no more than the error, so this doesn't settle which is the larger.", "At those volumes the RPA's energy lies 216, 42, 0, 54 and 185 meV per atom above the lowest of them, and r²SCAN's figures are 237, 54, 0, 46 and 171.", "r²SCAN's curve is scaled and tilted to fit the RPA's energies, which scatter about it by 1.9 meV per atom. The symmetry is kept, so nothing here tests whether the crystal is stable."], "on_the_method": {"uncertainty_of_the_calculation": {"bulk modulus": "4.2 GPa"}}}, "run_times": {"this_calculation": ["Our DFT code, r²SCAN relaxation in a fixed cell, 5 runs (2 atoms, 10×10×10 k-mesh, 1 step): 1 to 2 s each on 4 vCPUs, summing to 9 s."]}}